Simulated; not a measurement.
{"formula": "BaFe2O4", "space_group": "P6_322", "property": "magnetocrystalline anisotropy and orbital moments", "method": {"name": "r²SCAN with spin–orbit coupling, in the projected form, by second variation, without the spins' canting", "program": "dft", "known_error": "On insulators with first-row d³ or high-spin d⁵ ions in our tests, it missed the measured anisotropy by up to 0.35 meV per magnetic atom. On eight of those in the DFT code, second variation missed by up to 0.13 meV, which was half of that crystal's measured value, and gave the wrong sign for one with a tiny anisotropy. r²SCAN has no unique form for spins that can tilt. On 60 random magnets with small cells, in the DFT code but with older PAW data and coarser k-meshes, the spin–orbit part in its multicollinear form, which we trust less, differed from the projected form's by a median of 21%, and had the other sign for 6."}, "notes": ["Spin–orbit coupling is added to the collinear state by second variation. In r²SCAN the spin moments within atomic spheres are Fe ±3.47 μB. This calculation leaves out the U, so its moments and gap differ from the ground state's. Without spin–orbit coupling, and on a rough k-mesh, the gap is about 2.9 eV.", "The anisotropy is for 0 K, and includes the dipolar energy. We haven't tested the orbital moments against measurements.", "The remaining notes are on the crystal's structure and ground state.", "In our tests on oxides, the gap in r²SCAN with a U missed measured ones by 0.5 eV on average, and was about as often too wide as too narrow.", "r²SCAN+U can choose the wrong magnetic order, or give one to a crystal that really has none."], "caution": "Some of these results are doubtful; see the notes after them.", "values": {"anisotropy_constant_MJ_per_m3": 0.14, "anisotropy_energy_meV_per_magnetic_atom": 0.049, "easy_axis": "c", "direction_is_clear_of_the_known_error": false, "orbital_moments_μB": {"spins along c": {"Fe": 0.015}, "spins along a": {"Fe": 0.016}}}, "structure": {"cell": {"a": 5.399, "c": 9.04}, "sites": [["Ba", "2b", 0, 0, 0.25], ["Fe", "4f", "1/3", "2/3", 0.0469], ["O", "2c", "1/3", "2/3", 0.25], ["O", "6g", 0.328, 0, 0]], "relaxed_in": "r²SCAN+U (U = 2.5 eV on Fe)", "starting_structure": "a calculated one from the Materials Project"}, "ground_state": {"method": "r²SCAN+U", "program": "dft", "energy_above_hull_meV_per_atom": 31, "magnetic_order": "antiferromagnetic"}, "notes_on_the_results": {"notes": ["In the calculated order, spins are opposed in all of the Fe–Fe pairs at 3.23 Å and in all at 3.67 Å. The real crystal's pattern can be another.", "The easy axis comes out as c. Spins at right angles to it, along a, cost 0.049 meV per magnetic atom more, so K = 0.137 MJ/m³, to within about 0.002 from the k-points and their smearing. K is less than semilocal functionals usually miss by in an insulator, so which direction is easier isn't settled.", "In meV per magnetic atom, the energy along a less that along c is made of +0.0336 from spin–orbit coupling in second variation and +0.0151 from the dipolar fields between the atoms (without a sample's shape). Half the change in each element's spin–orbit energy is Ba −0.0033, Fe +0.0331, O +0.0031. That splits what two elements cause together equally between them, and would add up to the first part if second order were exact.", "Orbital moments are means over a site's atoms, projected on orthogonalised (Löwdin) atomic orbitals, in second variation, and positive where parallel to the atom's spin.", "The dipolar part is summed over the spin density of the run without spin–orbit coupling. It leaves out each atom's field on itself, taking an atom to be all the points that lie nearest to it. With touching spheres as the atoms, it would be +0.0217 meV per magnetic atom, in place of +0.0151.", "In its projected form, r²SCAN sees the spin density only along the direction that is being tested, so a tilt of the spins away from that direction has no exchange field. Symmetry lets the spins cant when they lie along some of these directions. The projected form leaves out the energy of that canting, which can exceed the whole anisotropy, and reverse its sign. Second variation in the multicollinear form, which includes canting but can also give an ion a false anisotropy, above all one of spin ½, would make the whole energy along a less that along c +0.078 meV per magnetic atom, in place of +0.049.", "The finest k-mesh has 600 points, with a smearing of 0.05 eV. The directions are compared by their free energies at that smearing. The PAW data and the cutoff, of 594 eV, are the defaults of the DFT code.", "The remaining notes are on the crystal's structure and ground state.", "The crystal lies 31 meV per atom above another structure of this formula, one from the Materials Project in space group Cmc2_1."]}, "run_times": {"this_property": ["r²SCAN single point (14 atoms, 75 k-points, spin-polarised): 27 s on 4 vCPUs (Intel Xeon).", "NumPy and SciPy, dipolar sum over the spin density: 18 s on 4 vCPUs (Intel Xeon).", "r²SCAN single point with force-theorem magnetic anisotropy, continued from the converged state, 2 runs (14 atoms, 75 k-points, 600-point k-mesh for the non-self-consistent bands, spin-polarised): 4.9 to 5.0 min each on 4 vCPUs (Intel Xeon).", "Together these used 43 vCPU-minutes."]}}